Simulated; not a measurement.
{"formula": "RbTlSiSe3", "space_group": "C2/m", "property": "electric field gradients and quadrupole couplings", "method": {"name": "r²SCAN+rVV10", "program": "dft", "known_error": "In our tests on 74 crystals, 83 quadrupole couplings of various elements lay typically 10% from the measured ones, and within 25% four times in five, though small ones can be far off."}, "notes": ["The gradients are for atoms at rest. Vzz is the tensor's principal value of largest size. A coupling is the size of eQVzz/h, for the isotope's tabulated quadrupole moment Q (Stone, IAEA, INDC(NDS)-0833, 2021). A site's number counts its element's sites in the structure's order.", "Spin–orbit coupling is left out, which can move the gradients at and beside Tl. In our tests it moved some heavy elements' by next to nothing, and Bi's in Bi₂Se₃ by over half.", "We haven't compared a gradient at Tl with measurement, so the known error doesn't cover it.", "The remaining notes are on the crystal's structure and ground state.", "The gap in r²SCAN+rVV10 is typically 20 to 30% too narrow, by our tests."], "caution": "Some of these results are doubtful; see the notes after them.", "values": {"sites": {"Rb": {"Vzz_1e21_V_per_m2": 2.83, "asymmetry": 0.11, "Vzz_axis": "at 55° to its shortest bond (to Se)", "isotope": "87Rb", "quadrupole_coupling_size_MHz": 9.15, "highest_NQR_line_MHz": 4.58}, "Tl": {"Vzz_1e21_V_per_m2": -11.6, "asymmetry": 0.47}, "Si": {"Vzz_1e21_V_per_m2": -2.24, "asymmetry": 0.96}, "Se1": {"Vzz_1e21_V_per_m2": -27.3, "asymmetry": 0.61}, "Se2": {"Vzz_1e21_V_per_m2": 24.6, "asymmetry": 0.14}, "Se3": {"Vzz_1e21_V_per_m2": 27.3, "asymmetry": 0.3}}}, "structure": {"cell": {"a": 13.192, "b": 6.951, "c": 9.683, "beta": 123.89}, "sites": [["Rb", "4i", 0.2045, 0, 0.8269], ["Tl", "4i", 0.3952, 0, 0.6072], ["Si", "4i", 0.1147, 0, 0.1846], ["Se", "4g", 0, 0.2483, 0], ["Se", "4i", 0.108, 0, 0.4093], ["Se", "4i", 0.3044, 0, 0.2421]], "relaxed_in": "r²SCAN+rVV10", "starting_structure": "a calculated one from the Open Quantum Materials Database"}, "ground_state": {"method": "r²SCAN+rVV10", "program": "dft", "energy_above_hull_meV_per_atom": 0, "magnetic_order": "none"}, "notes_on_the_results": {"notes": ["Where the asymmetry is near 1, Vzz's sign and axis say little.", "The remaining notes are on the crystal's structure and ground state.", "The crystal's relaxation began in space group P-1 with 12 atoms in the primitive cell, and ended within 0.03 Å of the higher symmetry of space group C2/m."]}, "run_times": {"this_property": ["r²SCAN+rVV10 single point with electric field gradients (12 atoms, 120 k-points): 20 s on 16 vCPUs (Intel Xeon)."]}}